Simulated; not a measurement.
{"formula": "Lu2FeS4", "space_group": "Fd-3m", "property": "altermagnetism and spin splitting", "method": {"name": "r²SCAN", "program": "dft", "known_error": "Its classing of a given order agreed with a second analysis for all 137 antiferromagnets in our tests, so it is as sure as the calculated order and structure."}, "notes": ["These values belong to the calculated collinear order, which may well not be the real one, and another order would have others.", "In the calculated order, spins are opposed in half of the Fe–Fe pairs at 4.68 Å. The real crystal's pattern can be another.", "The remaining notes are on the crystal's structure and ground state.", "r²SCAN can choose the wrong magnetic order, or give one to a crystal that really has none."], "caution": "The crystal's structure or ground state is in some doubt; see the notes after the results.", "structure": {"origin_choice": 2, "cell": {"a": 10.797}, "sites": [["Lu", "16c", 0, 0, 0], ["Fe", "8b", 0.375, 0.375, 0.375], ["S", "32e", 0.2474, 0.2474, 0.2474]], "relaxed_in": "r²SCAN", "starting_structure": "a measured one from the Crystallography Open Database"}, "values": {"is_altermagnet": false, "largest_spin_moment_within_a_sphere_μB": 3.39}, "ground_state": {"method": "r²SCAN", "program": "dft", "energy_above_hull_meV_per_atom": 49, "magnetic_order": "antiferromagnetic"}, "notes_on_the_results": {"notes": ["It isn't an altermagnet, since a translation takes one spin's atoms to the other's, which makes the two spins' bands the same at every k-point. None of the orders that were searched is one.", "The remaining notes are on the crystal's structure and ground state.", "In its magnetic order, a distortion strains the crystal by up to 0.6% and shifts atoms by up to 0.02 Å, which is averaged out in the structure that is given.", "Without a U, the gap in r²SCAN of a compound with moments on an open d shell can be several times too narrow."]}}